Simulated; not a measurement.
{"formula": "CsTl2BiBr6", "space_group": "R3", "property": "effective masses", "method": {"name": "r²SCAN+rVV10 without spin–orbit coupling or phonons, as the bare bands' conductivity masses, averaged over each edge's carriers at 300 K", "program": "The DFT code and BoltzTraP2 26.3.1", "known_error": "Without spin–orbit coupling, masses in compounds of Tl, Pb, Bi, Po or At can be far off, and in our tests on two lead chalcogenides were about four times the measured ones or more."}, "notes": ["A carrier's mass is the harmonic mean over directions.", "The distance to the next band is the least at one k-point, among the states within 0.1 eV of the edge.", "Spin–orbit coupling on its heavy atoms can change the masses markedly.", "Coordinates of k are in the reciprocal axes of the conventional cell.", "The remaining notes are on the crystal's structure and ground state.", "Without spin–orbit coupling, the gap in r²SCAN+rVV10 of a compound of Pb, Bi or Po can be far wider than the real one, as it is in PbTe and Bi₂Te₃.", "With spin–orbit coupling a gap in r²SCAN+rVV10 is usually too narrow, so it needn't be nearer the real one than the gap without."], "caution": "Some of these results are doubtful; see the notes after them.", "structure": {"cell": {"a": 8.312, "c": 20.273}, "sites": [["Cs", "3a", 0, 0, 0], ["Tl", "3a", 0, 0, 0.209], ["Tl", "3a", 0, 0, 0.737], ["Bi", "3a", 0, 0, 0.5269], ["Br", "9b", 0.0606, 0.3633, 0.1161], ["Br", "9b", 0.089, 0.7085, 0.2839]], "relaxed_in": "r²SCAN+rVV10", "starting_structure": "a calculated one from the Alexandria database"}, "values": {"electron_mass_mₑ": 2.4, "electron_masses_by_direction_mₑ": {"in the ab plane": 1.9, "along c": 4.3}, "electron_density_of_states_mass_mₑ": 6.1, "effective_density_of_conduction_states_at_300_K_per_cm3": 3.8e+20, "conduction_bottom_at": "near k = (0.25, −0.17, 0.82)", "distance_to_the_next_conduction_band_eV": 0.09, "hole_mass_mₑ": 2.1, "hole_masses_by_direction_mₑ": {"in the ab plane": 1.6, "along c": 6.0}, "hole_density_of_states_mass_mₑ": 2.2, "effective_density_of_valence_states_at_300_K_per_cm3": 8.3e+19, "valence_top_at": "Γ", "distance_to_the_next_valence_band_eV": 0.24}, "ground_state": {"method": "r²SCAN+rVV10", "program": "dft", "energy_above_hull_meV_per_atom": 74, "magnetic_order": "none"}, "notes_on_the_results": {"notes": ["With spin–orbit coupling the valence top is at a point near k = (0, 0, 0.37), so the holes' masses may differ from these.", "The remaining notes are on the crystal's structure and ground state.", "The crystal's relaxation moved far from the starting structure."]}, "run_times": {"this_property": ["r²SCAN+rVV10 single point with band energies, 2 runs (10 atoms, 3×3×3 k-mesh): 12 s (bands at 1 k-point) and 18 s (bands at 23 k-points) on 4 vCPUs (Intel Xeon).", "r²SCAN+rVV10 single point with band energies, 4 runs (10 atoms, 3×3×3 k-mesh): from 21 s (bands at 185 k-points) to 47 s (bands at 320 k-points) on 16 vCPUs (Intel Xeon), summing to 2.1 min.", "BoltzTraP2, band interpolation and Boltzmann transport (10 atoms, 5 bands, 443 irreducible k-points): 4 s on 4 vCPUs (AMD EPYC).", "Together these used 36 vCPU-minutes."]}}